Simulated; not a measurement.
{"defect": "a dangling bond on Si, backed by two Ge and one O", "passivant": "CH₃", "place": "0.4 Å into the Si₀.₇₅Ge₀.₂₅ from interface 4, the lower (001) face of Si₀.₇₅Ge₀.₂₅ under SiO₂", "stack": "HfO₂/SiO₂ on Si₀.₇₅Ge₀.₂₅(001)", "series": ["one dangling bond's passivants (at H114, a dangling bond on Si, backed by two Ge and one O) in a stack of HfO₂/SiO₂ on Si₀.₇₅Ge₀.₂₅(001), by the passivant", "CH₃ on the dangling bonds in a stack of HfO₂/SiO₂ on Si₀.₇₅Ge₀.₂₅(001)", "CH₃, at the dangling bond that H114 leaves in a stack of HfO₂/SiO₂ on Si(001), and in stacks of the same bonding, by the channel's share of Ge"], "model": "The clean cell has 289 atoms and is 10.9 × 10.9 Å in the plane. It repeats 16 Å of Si₀.₇₅Ge₀.₂₅, 6 Å of amorphous SiO₂, 10 Å of amorphous HfO₂ and 6 Å of amorphous SiO₂, with no vacuum. The cell is a periodic stack of 16 Å of Si₀.₇₅Ge₀.₂₅(001), at Si's r²SCAN lattice in the plane, and 10 Å of amorphous HfO₂, of about 9.5 g/cm³, with 6 Å of amorphous SiO₂ between them on each side. The alloy is ordered, and its outermost plane on each face is all Si. The channel's two faces have 24 Si–O and 4 Si–H bonds, and 2 Si–Si between their own atoms. The film has just enough oxygen to close every shell. The learned potentials NEP89 and PET-MAD melted the film and cooled it over about 160 ps, with restraints that kept the faces' chosen bonds, the layers and a small dipole, and kept it from crystallising. It was chosen from several such quenches for a clean gap and a weak field in the channel, in r²SCAN, as HfO₂/SiO₂ on Si(001), whose elements were then changed. r²SCAN made and undid 12 defects in it, to let it settle, and relaxed its atoms and its period. A real interface has many local structures, and this is only one model.", "method": "Plane-wave PAW DFT in our DFT code, with waves that fade out about a cutoff of 510 eV and end at 561, the one k-point (¼, ¼, ¼) and 0.01 eV of Gaussian smearing. The meta-GGA r²SCAN and the screened hybrid HSE06 each relaxed all the atoms, at a fixed lattice. The learned potential PET-MAD, which knows no charge, relaxed 10 starts of the bare defect and 72 with the passivant, and proposed their forms. Rough neutral single points, and then the relaxed states' orbitals, suggested which charges could be stable with the Fermi level between about -1.6 and 2.5 eV on HSE06's scale below. No charge past ±4 was tried, nor past ±2 in a cell that differs from the clean one only by an O atom or an added H. r²SCAN relaxed the likeliest forms, and any that were built by rule, with the charge +1, 0 or −1 when bare and 0 with the passivant. In each charge that the passivated one held, it also relaxed any new form among the lowest two that another learned potential found from those forms and 32 or more distortions. For the passivated defect that search had two rounds, whose starts and forms are counted together, repeats included. The second had more and other distortions, and handed up to twice as many forms to r²SCAN. HSE06 relaxed the lowest of them, and further starts. Each charge's lowest state was then solved again with a free spin and a search for lower electronic states. A charge counts only if it stays at the defect, and its periodic images are removed by this study's own solution of Komsa and Pasquarello's model for layered dielectrics. The single points are only of the charges that HSE06 holds. So small a cell can't show a shallow level. A layer's band edges are calculated apart, in the same functional on a k-mesh, and lined up by the potential at its inner atoms. They are the bulk material's, and lack a thin layer's confinement, though a monolayer's are those of the lone sheet. A crystal's have r²SCAN's shift from spin–orbit coupling, which nothing else has, and a glass's lie in the tails of its bands. No energy has vibrations or temperature.", "known_errors": "Against 10 measured activation energies of H₂'s reaction with dangling bonds and of the H's loss, with zero-point terms, HSE06 was 0.35 eV off on average (16% of their size). That missed our marks, but beat predicting no change between like cases. The others' mean misses were: HISS 0.36 eV (17%), r²SCAN 0.39 eV (18%). At the Si and Ge of a channel, its barriers counted from H₂ in the gas were on average 0.33 eV too low (21%), and its energies to free an H atom 0.48 eV too high (18%). Some of the measured barriers count from H₂ dissolved in the oxide, which could move that first error by 0.1 eV (6%) either way. Those are all in Si, SiGe, SiC or SiO₂, and no other material's, passivant's or step's energy was checked. r²SCAN's anharmonic X–H stretches were on average 2.6% from 12 measured ones, some of them on free surfaces. That failed our check, as it did no better between like cases than predicting no change. Against 10 measured levels of dangling bonds at Si and SiC under SiO₂, HSE06 was 0.58 eV off on average (28% of the gap). That failed our check, as it did no better between like cases than predicting no change. On Si its +1/0 levels were on average 0.31 eV too low (28%), and its 0/−1 levels 0.13 eV too high (12%). On SiC those of a C adatom over a second-layer C, which may not be the measured centre, were 2.01 eV too high (62%). Against 46 measured levels of main-group defects in bulk crystals, placed in the middle of such stacks' channels, HSE06 gave a value for 43, and was 0.13 eV off on average (7% of the gap). That missed our marks, but beat predicting no change between like cases. Against 24 measured levels of transition metals placed likewise, HSE06 was 0.18 eV off on average (13% of the gap). That passed our check. Against 9 measured levels in insulators, which are less surely assigned, HSE06 gave a value for 7, and was 0.54 eV off on average (8% of the insulator's calculated gap), mostly too low. That missed our marks, but beat predicting no change between like cases. Against 36 measured valence offsets at insulators, HSE06 was 0.73 eV off on average (36% of their size), mostly too low. That missed our marks, but beat predicting no change between like cases. HSE06's isotropic hyperfine couplings were a median of 22% from 9 measured ones. That missed our marks, but beat predicting no change between like cases. This stack's HSE06 barrier for holes from amorphous HfO₂ into amorphous SiO₂, as a mean over its interfaces, is 0.54 eV (53%) under the median of 2 laboratories' measurements. A 4×4 k-mesh moved r²SCAN's formation energies of seven defects by up to 0.03 eV (about 1%) in a stack on Si that is 12 Å wide, and a Si vacancy's by 0.18 eV (about 5%) in one of 11 Å. The search for forms had one round unless the method says two, and it can miss a lower one, above all in a glass. After one round, a harder search put some charge over 0.1 eV lower in r²SCAN in 18 of 70 random defects, by 0.55 eV on average (19% of those formation energies) and up to 1.3. After two, a third round did so in 8 of 50 others, by 0.47 eV on average (23% of those formation energies) and up to 1.0. A state with fewer than two unpaired electrons had our DFT code's light search for lower electronic states, and its standard one lowered none of 180 such states. In 139 defects, VASP's r²SCAN levels on the same structures differed by 0.02 eV on average (0.8% of the first layer's HSE06 gap). In 73 cases drawn at random, a wider search from another seed found a passivated form over 0.1 eV lower in r²SCAN for 21, by up to 3.44 eV (74% of its binding energy). In 69 cases, VASP's r²SCAN binding energy on the same structures differed by 0.03 eV on average (0.5%).", "notes": ["The stack was built round an H atom at this site, so a larger passivant may have less room than one that was there as the insulator grew.", "In each charge the search preferred forms in which the passivant stays as a cap on that atom. One with other bonds can be lower.", "Bare: At a level outside the gap of Si₀.₇₅Ge₀.₂₅, one of the two charges would in time give its carrier to those bands. It stays at the defect here, since this thin cell's gap is wider or its own atoms hold it.", "With the passivant: No other charge was run, as no form had an orbital at the defect that could take one in that range. This cell can't show a shallow level.", "With the passivant: The defect may have further levels in its own layer's wider gap, since a charge whose orbital lies in the bands of Si₀.₇₅Ge₀.₂₅ can't be kept on it here.", "With the passivant: In charge 0 it lies 1.1 Å into the amorphous SiO₂ from interface 4, the lower (001) face of Si₀.₇₅Ge₀.₂₅ under SiO₂."], "conventions": "Edges, levels and orbitals count from each functional's own valence edge of Si₀.₇₅Ge₀.₂₅, where that layer comes nearest to the bare defect. A built-in field makes that edge vary with depth, which moves any energy that changes the charge. A binding energy is what it takes to remove the passivant, and a reaction energy is negative where passivation gives energy off. A solid element has its r²SCAN structure, a dense k-mesh, and no spin unless it's Cr, Mn, Fe, Co or Ni. An energy at an edge or at mid-gap has the Fermi level there in Si₀.₇₅Ge₀.₂₅, and each defect in its lowest held charge. Atoms keep their numbers in the clean stack, added ones follow those, and z runs across the layers. Each near atom is at its periodic image nearest the defect, so a bond may cross the cell's edge. An IAO charge is an atom's charge in our DFT code's intrinsic atomic orbitals.", "band_edges_eV": {"HSE06": {"Si₀.₇₅Ge₀.₂₅": {"valence": 0.0, "conduction": 0.91}, "amorphous HfO₂": {"valence": -3.5, "conduction": 2.05}, "amorphous SiO₂": {"valence": -4.07, "conduction": 3.4}}, "HISS": {"Si₀.₇₅Ge₀.₂₅": {"valence": 0.0, "conduction": 1.17}, "amorphous HfO₂": {"valence": -3.94, "conduction": 2.42}, "amorphous SiO₂": {"valence": -4.61, "conduction": 3.93}}, "TASK": {"Si₀.₇₅Ge₀.₂₅": {"valence": 0.0, "conduction": 0.84}, "amorphous HfO₂": {"valence": -3.25, "conduction": 2.07}, "amorphous SiO₂": {"valence": -3.86, "conduction": 4.64}}, "r²SCAN": {"Si₀.₇₅Ge₀.₂₅": {"valence": 0.0, "conduction": 0.57}, "amorphous HfO₂": {"valence": -2.99, "conduction": 1.46}, "amorphous SiO₂": {"valence": -3.46, "conduction": 2.9}}, "G₀W₀ from HSE06, in the bulk crystal, on HSE06's scale, with no like correction to the defect's levels": {"known_error": "G₀W₀'s edges aren't shown to be better than the hybrids'. It has no vertex terms or vibrations, its gap of Si is 1.41 eV, or 26% over the 1.12 measured at room temperature, and a start from r²SCAN made seven crystals' gaps 6 to 15% narrower.", "Si₀.₇₅Ge₀.₂₅": {"valence": -0.55, "conduction": 0.63}}}, "binding_energy_eV": {"against a free CH₃ radical": {"with both in charge 0": {"HSE06": 3.46, "HISS": 3.51, "r²SCAN": 3.44}, "at the valence edge": {"HSE06": 3.46, "HISS": 3.44, "r²SCAN": 3.44}, "at mid-gap": {"HSE06": 3.46, "HISS": 3.51, "r²SCAN": 3.44}, "at the conduction edge": {"HSE06": 3.24, "HISS": 3.37, "r²SCAN": 3.35}}}, "reaction_energy_at_mid-gap_eV": {"exchanging atoms with graphite and H₂ molecules": {"HSE06": -2.35, "HISS": -2.51, "r²SCAN": -2.33}, "from CH₄, giving off 1/2 H₂": {"HSE06": -0.97, "HISS": -1.06, "r²SCAN": -1.09}}, "effect on the gap of Si₀.₇₅Ge₀.₂₅": {"bare, it has a deep level in the gap; with the passivant, it is neutral across the gap": ["HSE06", "HISS", "r²SCAN"]}, "lowest_held_charges_as_the_Fermi_level_rises_through_that_gap": {"bare": {"HSE06": ["0", "−1"], "HISS": ["+1", "0", "−1"], "TASK": ["0", "−1"], "r²SCAN": ["0", "−1"]}, "passivated": {"HSE06": ["0"], "HISS": ["0"], "r²SCAN": ["0"]}}, "charge_transition_levels_eV": {"bare": {"+1/0": {"HSE06": -0.04, "HISS": 0.07, "TASK": -0.43, "r²SCAN": -0.28}, "0/−1": {"HSE06": 0.7, "HISS": 1.04, "TASK": 0.47, "r²SCAN": 0.48}}, "passivated": "No deep level was found."}, "agreement_of_the_functionals": {"spread_of_the_binding_energy_at_mid-gap": "0.07 eV, or 2% of HSE06's binding energy", "all_give_the_reaction_with_the_elements_one_sign": true, "all_give_one_effect_on_the_gap": true}, "bare_at_mid-gap_in_HSE06": [{"charge": "0", "net_spin_moment_mu_B": 1, "atoms": [{"atom": "Si4", "bonds_angstrom": {"O110": 1.636, "Ge10": 2.368, "Ge15": 2.374}, "bond_angles_degrees": [101.9, 104.2, 111.8], "iao_charge": 0.57, "iao_charge_in_the_clean_stack": 0.73}], "largest_move_of_a_host_atom_angstrom": {"within 5 Å": 0.04, "beyond": 0.01}, "hirshfeld_spins": {"Si4": 0.58}, "hyperfine_couplings_MHz": [{"atom": "Si4", "isotope": "Si-29", "isotropic": -480.3, "principal_values": [-606.5, -418.7, -415.6]}, {"atom": "O110", "isotope": "O-17", "isotropic": -27.8, "principal_values": [-44.9, -19.6, -18.9]}, {"atom": "Si20", "isotope": "Si-29", "isotropic": -24.0, "principal_values": [-33.6, -19.6, -18.8]}, {"atom": "Si19", "isotope": "Si-29", "isotropic": -22.0, "principal_values": [-30.6, -18.3, -17.1]}], "localised_orbitals": [{"eV": -0.48, "spin": "up", "filling": 1.0, "share_on_the_near_atoms": 0.71, "largest_shares": {"Si4": 0.37, "Ge10": 0.09, "Ge15": 0.06}}, {"eV": 1.23, "spin": "down", "filling": 0.0, "share_on_the_near_atoms": 0.68, "largest_shares": {"Si4": 0.37, "Ge10": 0.07, "Ge15": 0.07}}], "included_correction_for_periodic_images_eV": 0.0}], "passivated_in_HSE06": [{"charge": "0", "net_spin_moment_mu_B": 0, "atoms": [{"atom": "C290", "bonds_angstrom": {"H291": 1.086, "H292": 1.09, "H293": 1.092, "Si4": 1.856}, "bond_angles_degrees": [105.7, 108.5, 109.0, 109.1, 112.1, 112.2], "iao_charge": -0.82}, {"atom": "H291", "bonds_angstrom": {"C290": 1.086}, "iao_charge": 0.2}, {"atom": "H292", "bonds_angstrom": {"C290": 1.09}, "iao_charge": 0.19}, {"atom": "H293", "bonds_angstrom": {"C290": 1.092}, "iao_charge": 0.19}, {"atom": "Si4", "bonds_angstrom": {"O110": 1.629, "C290": 1.856, "Ge15": 2.369, "Ge10": 2.372}, "bond_angles_degrees": [100.1, 105.9, 106.1, 109.6, 110.9, 122.4], "iao_charge": 0.93, "iao_charge_in_the_clean_stack": 0.73}], "new_bonds_angstrom": {"Si4–C290": 1.86, "C290–H291": 1.09, "C290–H292": 1.09, "C290–H293": 1.09}, "largest_move_of_a_host_atom_angstrom": {"within 5 Å": 0.13, "beyond": 0.04}, "included_correction_for_periodic_images_eV": 0.0, "near_atoms_angstrom": {"C290": [0.06, 0.05, -0.12], "H293": [0.14, -0.89, -0.67], "H291": [1.06, 0.46, 0.0], "H292": [-0.54, 0.75, -0.71], "Si4": [-0.73, -0.37, 1.5], "O110": [-1.93, -1.42, 1.15], "O115": [2.3, 2.4, 0.31], "Ge15": [0.77, -1.54, 2.9], "O152": [0.37, 3.18, -1.24], "O155": [-2.42, -1.71, -1.91], "Ge10": [-1.93, 1.23, 2.78], "Si185": [1.98, 2.85, -1.19], "O199": [2.44, 1.68, -2.19], "O117": [2.03, -3.34, 0.22], "Si7": [2.42, -2.72, 1.68], "O108": [3.51, -1.55, 1.41], "O177": [3.41, -1.84, -1.49], "Si3": [-2.85, -2.68, 1.59], "O223": [1.35, -3.46, -2.24], "Si257": [2.65, -3.25, -1.28], "O192": [0.67, -1.71, -3.98], "Hf266": [-1.79, -1.35, -3.77], "Si5": [2.72, 3.01, 1.78], "Si228": [-0.73, 4.39, -1.36], "Si19": [-3.26, -0.18, 4.22]}}], "hydrogen's_vibrations_in_r²SCAN": {"charge": "0", "stretches_with_only_that_bond's_atoms_moving_per_cm": [{"bond": "C290–H293", "length_angstrom": 1.094, "with_H": {"harmonic": 3058, "anharmonic_fundamental": 2941}, "with_D": {"harmonic": 2245, "anharmonic_fundamental": 2182}}]}, "run_times": ["r²SCAN relaxation in our DFT code, 14 runs (288 to 292 atoms): 176 to 1,166 s each on 16 vCPUs (AMD EPYC, AMD EPYC 9755, Intel Xeon).", "search of the defect's forms with the learned potential PET-MAD, 3 runs (288 to 292 atoms): 193 to 915 s each on 16 vCPUs (AMD EPYC).", "r²SCAN single point with a search for lower states in our DFT code, 5 runs (288 to 292 atoms): 209 to 438 s each on 32 vCPUs (AMD EPYC, Intel Xeon).", "r²SCAN rough single points on the proposed forms in our DFT code, 4 runs (288 to 292 atoms): 59 to 232 s each on 16 vCPUs (AMD EPYC).", "r²SCAN relaxation in our DFT code, 2 runs (288 atoms): 195 to 267 s each on 32 vCPUs (AMD EPYC).", "HSE06 relaxation in our DFT code (289 atoms): 642 s on 32 vCPUs (AMD EPYC).", "HSE06 single point with a search for lower states in our DFT code, 4 runs (288 to 289 atoms): 78 to 87 s each on one H200.", "HSE06 relaxation in our DFT code, 3 runs (288 atoms): 27 to 43 s each on one H200.", "HISS single point with a search for lower states in our DFT code, 3 runs (288 atoms): 98 to 116 s each on one H200.", "HISS single point with a search for lower states in our DFT code, 2 runs (289 to 292 atoms): 105 to 113 s each on one H100.", "TASK single point with a search for lower states in our DFT code, 4 runs (288 to 289 atoms): 211 to 557 s each on 32 vCPUs (AMD EPYC).", "relaxations with a learned potential, and not DFT, 2 runs (292 atoms): 6 to 18 s each on one shared H100.", "HSE06 relaxation in our DFT code (292 atoms): 38 s on one H100.", "HSE06 single point with a search for lower states in our DFT code (292 atoms): 84 s on one H100.", "r²SCAN displacements of hydrogen in our DFT code (292 atoms): 703 s on 16 vCPUs (Intel Xeon 6975P-C)."]}